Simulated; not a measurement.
{"formula": "MoFeGa", "space_group": "P-62m", "property": "orbital make-up of the electronic states", "method": {"name": "r²SCAN, with Löwdin's projections of the states", "program": "our DFT code", "known_error": "In our tests on 61 crystals, our DFT code and VASP agreed within 0.05 eV on a centre and 1 point on a share nine times in ten, but another choice of orbitals often changes a share by 10 to 60% of itself, and typically moves a centre by 0.1 eV, or by 0.3 for an early metal's d and 0.7 for a metal's p."}, "notes": ["Our DFT code projects the states on free atoms' orbitals, made orthogonal by Löwdin's method, and our own script averages over energy, so counts and shares are approximate.", "A shell's centre is the mean energy of the middle 80% of its filled states, over all its element's atoms, and its marks are the means around their 10% and 90% points. Its count includes its share of the bonds, so a formally empty shell has one too.", "Energies are from the Fermi level, and states are counted down to −12 eV, or −17 for Mo 4d, Ga 4s and Ga 4p. A shell may have gaps between its marks, so its centre is a mean and needn't be a level. Weight in a distant band can pull a mark far out, and the centre too.", "Densities of states are of both spins, and are converged to about 5%, except beside narrow peaks and in dips. Those at the Fermi level are averaged over about 0.1 eV, so beside a steep edge they take in its tail.", "The rest of the states lies in shells that aren't named, such as most elements' outer s, or in no orbital, as between the atoms. Most metals' empty p shells aren't projected on, so their neighbours' counts and shares take in part of that weight.", "The remaining notes are on the crystal's structure and ground state.", "r²SCAN puts the magnetic metals Cr, Fe and Co too low in energy beside many of their compounds, so one that has been made can seem unstable, most of all where that element is among its competing phases.", "r²SCAN can give a metal moments that are too large, or that the real one lacks, and can choose the wrong order."], "caution": "The crystal's structure or ground state is in some doubt; see the notes after the results.", "values": {"filled_shells": {"Mo 4d": {"electrons_per_atom": 5.4, "centre_eV": -2.63, "lower_mark_eV": -5.5, "upper_mark_eV": -0.7}, "Fe 3d": {"electrons_per_atom": 6.7, "centre_eV": -2.61, "lower_mark_eV": -4.3, "upper_mark_eV": -0.7}, "Ga 4s": {"electrons_per_atom": 1.1, "centre_eV": -7.64, "lower_mark_eV": -9.7, "upper_mark_eV": -2.9}, "Ga 4p": {"electrons_per_atom": 2.4, "centre_eV": -3.81, "lower_mark_eV": -7.3, "upper_mark_eV": -1.2}}, "states_at_the_fermi_level_per_eV_per_atom": 0.44, "mean_states_per_eV_per_atom_in_ranges_from_the_fermi_level": {"−1.5 to 0 eV": 0.8, "−0.3 to 0 eV": 0.54, "0 to 0.3 eV": 0.43, "0 to 1.5 eV": 0.84}, "shares_at_the_fermi_level_percent": {"Mo 4d": 44, "Fe 3d": 41, "Ga 4p": 10, "Ga 4s": 1, "the rest": 4}, "states_at_the_fermi_level_per_eV_per_atom_of_its_element": {"Mo 4d": 0.59, "Fe 3d": 0.54, "Ga 4s": 0.011, "Ga 4p": 0.13}}, "structure": {"cell": {"a": 7.143, "c": 2.785}, "sites": [["Mo", "3f", 0.3575, 0, 0], ["Fe", "1a", 0, 0, 0], ["Fe", "2d", "1/3", "2/3", 0.5], ["Ga", "3g", 0.696, 0, 0.5]], "relaxed_in": "r²SCAN", "starting_structure": "a calculated one from the Alexandria database"}, "ground_state": {"method": "r²SCAN", "program": "our DFT code", "energy_above_hull_meV_per_atom": 186, "magnetic_order": "antiferromagnetic"}, "notes_on_the_results": {"notes": ["Within 1.5 eV of the Fermi level the density of states, per eV and atom and averaged over about 0.1 eV, is highest (1.32) at +0.85 eV. Within 1.5 eV of the Fermi level it is lowest (0.39) at +0.10 eV.", "The remaining notes are on the crystal's structure and ground state.", "In its magnetic order, a distortion shifts atoms by up to 0.08 Å, which is averaged out in the structure that is given."]}, "run_times": {"this_property": ["Our DFT code, r²SCAN single point with density of states (18 atoms, 252 k-points, 1,452-point k-mesh for the density of states, spin-polarised): 3.1 min on 16 vCPUs (AMD EPYC)."]}}